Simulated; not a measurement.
{"formula": "V3Se2S4", "space_group": "P3m1", "property": "magnetic ground state among collinear orders", "method": {"name": "r²SCAN+rVV10", "program": "dft", "known_error": "On insulators without a U in our tests, it told rightly whether a magnet has a net moment or is an antiferromagnet in 124 of 135, missed measured ordered moments by 0.4 μB on average, and gave an order to 9 of 22 that really have none. Its competing phases and elements may have used any of our builds. Put on one zero, their energies agreed within 0.13 meV per atom in nine of ten, but about one magnetic run in fifty ended in another state."}, "notes": ["The moments are spins alone, and a site's is that within a sphere whose radius is about 0.4 of its atom's shortest bond.", "A label such as V1 counts that element's sites, in the structure's order."], "caution": "Some of these results are doubtful; see the notes after them.", "structure": {"cell": {"a": 3.225, "c": 19.118}, "sites": [["V", "1a", 0, 0, 0], ["V", "1a", 0, 0, 0.3548], ["V", "1b", "1/3", "2/3", 0.6716], ["Se", "1b", "1/3", "2/3", 0.0843], ["Se", "1b", "1/3", "2/3", 0.9157], ["S", "1a", 0, 0, 0.5948], ["S", "1a", 0, 0, 0.7485], ["S", "1b", "1/3", "2/3", 0.278], ["S", "1b", "1/3", "2/3", 0.4317]], "relaxed_in": "r²SCAN+rVV10", "starting_structure": "a calculated one from the Alexandria database"}, "values": {"magnetic_order": "antiferromagnetic", "kind_of_order_is_decided_in_this_method": false, "net_moment_μB_per_formula_unit": 0.0, "site_moments_μB": {"V1": [0.97, -0.97], "V2": [0.94, -0.94], "V3": [0.94, -0.94], "Se1": [0.08, -0.08], "Se2": [0.08, -0.08], "S1": [0.07, -0.07], "S2": [0.07, -0.07], "S3": [0.07, -0.07], "S4": [0.07, -0.07]}, "list_of_orders": [{"order": "the ground state's order (spins opposed in all of the V2–V3 pairs at 6.34 Å, all of the V1–V3 pairs at 6.54 Å and all of the V1–V2 pairs at 6.80 Å)", "energy_meV_per_magnetic_atom": -1.7}, {"order": "spins opposed in none of the V2–V3 pairs at 6.34 Å, all of the V1–V3 pairs at 6.54 Å and all of the V1–V2 pairs at 6.80 Å", "energy_meV_per_magnetic_atom": -1.2}, {"order": "spins opposed in all of the V2–V3 pairs at 6.34 Å, none of the V1–V3 pairs at 6.54 Å and all of the V1–V2 pairs at 6.80 Å", "energy_meV_per_magnetic_atom": -1.1}, {"order": "parallel spins", "energy_meV_per_magnetic_atom": 0}]}, "ground_state": {"method": "r²SCAN+rVV10", "program": "dft", "energy_above_hull_meV_per_atom": 66}, "notes_on_the_results": {"notes": ["By their coarse meshes of k-points, the list's energies can be several meV off.", "The magnetic order is undecided, since the lowest states are too close to rank with confidence. One of them has a net moment of 1.0 μB per formula unit, and the values are for another. Spins are parallel out to 5.59 Å, and opposed in all of the V2–V3 pairs at 6.34 Å and in none of the V1–V1 pairs at 6.45 Å. The spins form alternating (001) layers, 6.1 to 6.8 Å apart.", "This is the lowest state found from 18 collinear starts. The list's distances and energies, per V, are from rougher runs with fewer k-points, on the structure relaxed from parallel spins. With the two compared states relaxed and with the full k-points, this state lies 1.7 meV per V below parallel spins. The list leaves out further states, from −1.0 up.", "Calculated moments can open a gap as narrow as this crystal's in one that is really a metal, as r²SCAN's do in TaSe₂, though a real gap may also be wider."]}}